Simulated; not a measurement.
{"series": "Responses to fields and strains: AlN with n In on cation sites, in a cell of 48 formula units, with the dopants confined to every second basal plane, stress-free", "what_changes": "the number n", "about": "These values are gathered from the members' own records, and the series may have further members that aren't given here. A pair of members is compared in the methods that have both. The methods disagree on it if two put it in opposite orders, each by more than any stated margin, and it's otherwise too close to tell if one is within that margin. Signs are counted likewise. A percentage is null where the mean size is within the margin. Agreement between methods doesn't show that they're right.", "quantities": [{"quantity": "the wurtzite phase's static permittivity along c", "methods_and_checks": ["DFT, for one domain at 0 K, from structures that the learned potential PET-MAD proposed. Each functional has its own relaxations. Against measurements, the static permittivity of stress-free cells in r²SCAN+rVV10 had errors of −35 to +15% (9 values) in AlN and its alloys."], "members": [{"member": "n = 0 (Al48N48)", "r²SCAN+rVV10": 9.15, "r²SCAN": 9.17, "PBEsol": 9.79, "LDA": 9.53, "HSE06": 9.15}, {"member": "n = 4 (Al44In4N48)", "r²SCAN+rVV10": 9.43, "r²SCAN": 9.47, "PBEsol": 10.08, "LDA": 9.79, "HSE06": 9.39}, {"member": "n = 8 (Al40In8N48)", "r²SCAN+rVV10": 9.61, "r²SCAN": 9.65, "PBEsol": 10.28, "LDA": 9.97, "HSE06": 9.52}, {"member": "n = 12 (Al36In12N48)", "r²SCAN+rVV10": 9.74, "r²SCAN": 9.78, "PBEsol": 10.43, "LDA": 10.1, "HSE06": 9.6}], "agreement": {"margin": 0.05, "all methods": {"on_each_member's_sign": {"agree": 4, "disagree": 0}, "on_each_pair's_order": {"agree": 6, "disagree": 0}}, "r²SCAN against r²SCAN+rVV10": {"on_each_member's_sign": {"agree": 4, "disagree": 0}, "on_each_pair's_order": {"agree": 6, "disagree": 0}, "mean_difference": 0.035, "mean_absolute_difference_as_percent_of_the_mean_size": 0.4, "mean_absolute_difference_in_changes_between_members_as_percent_of_their_mean_size": 3.1}, "PBEsol against r²SCAN+rVV10": {"on_each_member's_sign": {"agree": 4, "disagree": 0}, "on_each_pair's_order": {"agree": 6, "disagree": 0}, "mean_difference": 0.662, "mean_absolute_difference_as_percent_of_the_mean_size": 7.0, "mean_absolute_difference_in_changes_between_members_as_percent_of_their_mean_size": 8.7}, "LDA against r²SCAN+rVV10": {"on_each_member's_sign": {"agree": 4, "disagree": 0}, "on_each_pair's_order": {"agree": 6, "disagree": 0}, "mean_difference": 0.365, "mean_absolute_difference_as_percent_of_the_mean_size": 3.8, "mean_absolute_difference_in_changes_between_members_as_percent_of_their_mean_size": 3.1}, "HSE06 against r²SCAN+rVV10": {"on_each_member's_sign": {"agree": 4, "disagree": 0}, "on_each_pair's_order": {"agree": 6, "disagree": 0}, "mean_difference": -0.0675, "mean_absolute_difference_as_percent_of_the_mean_size": 0.7, "mean_absolute_difference_in_changes_between_members_as_percent_of_their_mean_size": 24.1}}}, {"quantity": "the wurtzite phase's e33, in C/m²", "methods_and_checks": ["DFT, for one domain at 0 K, from structures that the learned potential PET-MAD proposed. Each functional has its own relaxations. Against measurements, the constants e of stress-free cells in r²SCAN+rVV10 had errors of −13 to +24% (14 values) in AlN and its alloys."], "members": [{"member": "n = 0 (Al48N48)", "r²SCAN+rVV10": 1.51, "r²SCAN": 1.46, "PBEsol": 1.59, "LDA": 1.64, "HSE06": 1.53}, {"member": "n = 4 (Al44In4N48)", "r²SCAN+rVV10": 1.43, "r²SCAN": 1.38, "PBEsol": 1.48, "LDA": 1.54, "HSE06": 1.44}, {"member": "n = 8 (Al40In8N48)", "r²SCAN+rVV10": 1.32, "r²SCAN": 1.27, "PBEsol": 1.36, "LDA": 1.41, "HSE06": 1.32}, {"member": "n = 12 (Al36In12N48)", "r²SCAN+rVV10": 1.19, "r²SCAN": 1.14, "PBEsol": 1.21, "LDA": 1.26, "HSE06": 1.19}], "agreement": {"margin": 0.015, "all methods": {"on_each_member's_sign": {"agree": 4, "disagree": 0}, "on_each_pair's_order": {"agree": 6, "disagree": 0}}, "r²SCAN against r²SCAN+rVV10": {"on_each_member's_sign": {"agree": 4, "disagree": 0}, "on_each_pair's_order": {"agree": 6, "disagree": 0}, "mean_difference": -0.05, "mean_absolute_difference_as_percent_of_the_mean_size": 3.7, "mean_absolute_difference_in_changes_between_members_as_percent_of_their_mean_size": 0.0}, "PBEsol against r²SCAN+rVV10": {"on_each_member's_sign": {"agree": 4, "disagree": 0}, "on_each_pair's_order": {"agree": 6, "disagree": 0}, "mean_difference": 0.0475, "mean_absolute_difference_as_percent_of_the_mean_size": 3.5, "mean_absolute_difference_in_changes_between_members_as_percent_of_their_mean_size": 17.8}, "LDA against r²SCAN+rVV10": {"on_each_member's_sign": {"agree": 4, "disagree": 0}, "on_each_pair's_order": {"agree": 6, "disagree": 0}, "mean_difference": 0.1, "mean_absolute_difference_as_percent_of_the_mean_size": 7.3, "mean_absolute_difference_in_changes_between_members_as_percent_of_their_mean_size": 18.7}, "HSE06 against r²SCAN+rVV10": {"on_each_member's_sign": {"agree": 4, "disagree": 0}, "on_each_pair's_order": {"agree": 6, "disagree": 0}, "mean_difference": 0.0075, "mean_absolute_difference_as_percent_of_the_mean_size": 0.6, "mean_absolute_difference_in_changes_between_members_as_percent_of_their_mean_size": 6.5}}}, {"quantity": "the wurtzite phase's d33 with its plane clamped, in pm/V", "methods_and_checks": ["DFT, for one domain at 0 K, from structures that the learned potential PET-MAD proposed. Each functional has its own relaxations. Against measurements, the constants d of stress-free cells in r²SCAN+rVV10 had errors of −22 to +28% (9 values) in AlN and its alloys."], "members": [{"member": "n = 0 (Al48N48)", "r²SCAN+rVV10": 3.92, "r²SCAN": 3.81, "PBEsol": 4.48, "LDA": 4.43, "HSE06": 4.02}, {"member": "n = 4 (Al44In4N48)", "r²SCAN+rVV10": 3.8, "r²SCAN": 3.69, "PBEsol": 4.24, "LDA": 4.2, "HSE06": 3.85}, {"member": "n = 8 (Al40In8N48)", "r²SCAN+rVV10": 3.6, "r²SCAN": 3.49, "PBEsol": 3.96, "LDA": 3.91, "HSE06": 3.62}, {"member": "n = 12 (Al36In12N48)", "r²SCAN+rVV10": 3.3, "r²SCAN": 3.19, "PBEsol": 3.59, "LDA": 3.55, "HSE06": 3.31}], "agreement": {"margin": 0.05, "all methods": {"on_each_member's_sign": {"agree": 4, "disagree": 0}, "on_each_pair's_order": {"agree": 6, "disagree": 0}}, "r²SCAN against r²SCAN+rVV10": {"on_each_member's_sign": {"agree": 4, "disagree": 0}, "on_each_pair's_order": {"agree": 6, "disagree": 0}, "mean_difference": -0.11, "mean_absolute_difference_as_percent_of_the_mean_size": 3.0, "mean_absolute_difference_in_changes_between_members_as_percent_of_their_mean_size": 0.0}, "PBEsol against r²SCAN+rVV10": {"on_each_member's_sign": {"agree": 4, "disagree": 0}, "on_each_pair's_order": {"agree": 6, "disagree": 0}, "mean_difference": 0.413, "mean_absolute_difference_as_percent_of_the_mean_size": 11.3, "mean_absolute_difference_in_changes_between_members_as_percent_of_their_mean_size": 43.2}, "LDA against r²SCAN+rVV10": {"on_each_member's_sign": {"agree": 4, "disagree": 0}, "on_each_pair's_order": {"agree": 6, "disagree": 0}, "mean_difference": 0.368, "mean_absolute_difference_as_percent_of_the_mean_size": 10.1, "mean_absolute_difference_in_changes_between_members_as_percent_of_their_mean_size": 42.2}, "HSE06 against r²SCAN+rVV10": {"on_each_member's_sign": {"agree": 4, "disagree": 0}, "on_each_pair's_order": {"agree": 6, "disagree": 0}, "mean_difference": 0.045, "mean_absolute_difference_as_percent_of_the_mean_size": 1.2, "mean_absolute_difference_in_changes_between_members_as_percent_of_their_mean_size": 14.6}}}, {"quantity": "the wurtzite phase's thickness coupling kt², in %", "methods_and_checks": ["DFT, for one domain at 0 K, from structures that the learned potential PET-MAD proposed. Each functional has its own relaxations. Against measurements, the coupling of stress-free cells in r²SCAN+rVV10 had errors of −4 to +94% (7 values) in AlN and its alloys."], "members": [{"member": "n = 0 (Al48N48)", "r²SCAN+rVV10": 6.8, "r²SCAN": 6.4, "PBEsol": 7.6, "LDA": 7.9, "HSE06": 7.1}, {"member": "n = 4 (Al44In4N48)", "r²SCAN+rVV10": 6.1, "r²SCAN": 5.7, "PBEsol": 6.6, "LDA": 6.9, "HSE06": 6.2}, {"member": "n = 8 (Al40In8N48)", "r²SCAN+rVV10": 5.3, "r²SCAN": 4.9, "PBEsol": 5.6, "LDA": 5.9, "HSE06": 5.4}, {"member": "n = 12 (Al36In12N48)", "r²SCAN+rVV10": 4.3, "r²SCAN": 4.0, "PBEsol": 4.5, "LDA": 4.8, "HSE06": 4.4}], "agreement": {"margin": 0.15, "all methods": {"on_each_member's_sign": {"agree": 4, "disagree": 0}, "on_each_pair's_order": {"agree": 6, "disagree": 0}}, "r²SCAN against r²SCAN+rVV10": {"on_each_member's_sign": {"agree": 4, "disagree": 0}, "on_each_pair's_order": {"agree": 6, "disagree": 0}, "mean_difference": -0.375, "mean_absolute_difference_as_percent_of_the_mean_size": 6.7, "mean_absolute_difference_in_changes_between_members_as_percent_of_their_mean_size": 3.6}, "PBEsol against r²SCAN+rVV10": {"on_each_member's_sign": {"agree": 4, "disagree": 0}, "on_each_pair's_order": {"agree": 6, "disagree": 0}, "mean_difference": 0.45, "mean_absolute_difference_as_percent_of_the_mean_size": 8.0, "mean_absolute_difference_in_changes_between_members_as_percent_of_their_mean_size": 24.1}, "LDA against r²SCAN+rVV10": {"on_each_member's_sign": {"agree": 4, "disagree": 0}, "on_each_pair's_order": {"agree": 6, "disagree": 0}, "mean_difference": 0.75, "mean_absolute_difference_as_percent_of_the_mean_size": 13.3, "mean_absolute_difference_in_changes_between_members_as_percent_of_their_mean_size": 24.1}, "HSE06 against r²SCAN+rVV10": {"on_each_member's_sign": {"agree": 4, "disagree": 0}, "on_each_pair's_order": {"agree": 6, "disagree": 0}, "mean_difference": 0.15, "mean_absolute_difference_as_percent_of_the_mean_size": 2.7, "mean_absolute_difference_in_changes_between_members_as_percent_of_their_mean_size": 7.2}}}, {"quantity": "the wurtzite phase's C33, in GPa", "methods_and_checks": ["DFT, for one domain at 0 K, from structures that the learned potential PET-MAD proposed. Each functional has its own relaxations. Against measurements, the stiffness of stress-free cells in r²SCAN+rVV10 had errors of −16 to +14% (19 values) in AlN and its alloys."], "members": [{"member": "n = 0 (Al48N48)", "r²SCAN+rVV10": 384.0, "r²SCAN": 384.0, "PBEsol": 354.0, "LDA": 371.0, "HSE06": 381.0}, {"member": "n = 4 (Al44In4N48)", "r²SCAN+rVV10": 375.0, "r²SCAN": 374.0, "PBEsol": 348.0, "LDA": 365.0, "HSE06": 373.0}, {"member": "n = 8 (Al40In8N48)", "r²SCAN+rVV10": 367.0, "r²SCAN": 365.0, "PBEsol": 343.0, "LDA": 360.0, "HSE06": 366.0}, {"member": "n = 12 (Al36In12N48)", "r²SCAN+rVV10": 360.0, "r²SCAN": 357.0, "PBEsol": 337.0, "LDA": 356.0, "HSE06": 359.0}], "agreement": {"margin": 1.5, "all methods": {"on_each_member's_sign": {"agree": 4, "disagree": 0}, "on_each_pair's_order": {"agree": 6, "disagree": 0}}, "r²SCAN against r²SCAN+rVV10": {"on_each_member's_sign": {"agree": 4, "disagree": 0}, "on_each_pair's_order": {"agree": 6, "disagree": 0}, "mean_difference": -1.5, "mean_absolute_difference_as_percent_of_the_mean_size": 0.4, "mean_absolute_difference_in_changes_between_members_as_percent_of_their_mean_size": 12.5}, "PBEsol against r²SCAN+rVV10": {"on_each_member's_sign": {"agree": 4, "disagree": 0}, "on_each_pair's_order": {"agree": 6, "disagree": 0}, "mean_difference": -26.0, "mean_absolute_difference_as_percent_of_the_mean_size": 7.0, "mean_absolute_difference_in_changes_between_members_as_percent_of_their_mean_size": 30.0}, "LDA against r²SCAN+rVV10": {"on_each_member's_sign": {"agree": 4, "disagree": 0}, "on_each_pair's_order": {"agree": 6, "disagree": 0}, "mean_difference": -8.5, "mean_absolute_difference_as_percent_of_the_mean_size": 2.3, "mean_absolute_difference_in_changes_between_members_as_percent_of_their_mean_size": 37.5}, "HSE06 against r²SCAN+rVV10": {"on_each_member's_sign": {"agree": 4, "disagree": 0}, "on_each_pair's_order": {"agree": 6, "disagree": 0}, "mean_difference": -1.75, "mean_absolute_difference_as_percent_of_the_mean_size": 0.5, "mean_absolute_difference_in_changes_between_members_as_percent_of_their_mean_size": 8.8}}}]}